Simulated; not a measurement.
{"formula": "Rb2TeF6", "space_group": "I4/m", "property": "relaxed structure and formation energy", "method": {"name": "r²SCAN", "program": "dft", "known_error": "On oxides and halides in our tests, it missed measured formation enthalpies by 0.07 eV per atom and volumes by 1% on average. Its competing phases and elements may have used any of our builds. Put on one zero, their energies agreed within 0.13 meV per atom in nine of ten, but about one magnetic run in fifty ended in another state."}, "notes": ["The values with spin–orbit coupling rest on a further run, with no atom moved. All the others leave it out.", "The hull is built from a list of measured and predicted phases of these elements, in the same method. Most of those were relaxed by a learned potential and then loosely by DFT, which in a few left the potential's cell as it was.", "A label such as F1 counts that element's sites, in the structure's order.", "The formation energy is relative to bcc Rb, trigonal Te and F₂ molecules.", "The gap of a halide in r²SCAN is typically 25 to 35% too narrow, by our tests.", "With spin–orbit coupling a gap in r²SCAN is usually too narrow, so it needn't be nearer the real one than the gap without."], "caution": "Some of these results are doubtful; see the notes after them.", "structure": {"cell": {"a": 6.318, "c": 9.347}, "sites": [["Rb", "4d", 0, 0.5, 0.25], ["Te", "2a", 0, 0, 0], ["F", "4e", 0, 0, 0.2231], ["F", "8h", 0.1613, 0.286, 0]], "relaxed_in": "r²SCAN", "before_relaxation": {"source": "a calculated one from the Open Quantum Materials Database", "space_group": "I4/m", "cell": {"a": 5.95, "c": 8.53}, "sites": [["Rb", "4d", 0, 0.5, 0.25], ["Te", "2a", 0, 0, 0], ["F", "4e", 0, 0, 0.2438], ["F", "8h", 0.2232, 0.268, 0]]}}, "values": {"formation_energy_eV_per_atom": -2.56, "energy_above_hull_meV_per_atom": 82, "cohesive_energy_eV_per_atom": 3.56, "band_gap_eV": 4.59, "gap_is_direct": false, "least_direct_gap_eV": 4.66, "density_g_per_cm3": 3.67, "volume_Å3_per_atom": 20.73, "magnetic_order": "none", "formation_energy_with_spin_orbit_eV_per_atom": -2.55, "band_gap_with_spin_orbit_eV": 4.32, "least_direct_gap_with_spin_orbit_eV": 4.41, "dimensions_of_bonding": 3, "is_polar": false, "nearest_neighbours_Å": {"Te–F": 2.07, "Rb–F": 2.89}, "neighbours": {"Rb": "12 F (4 at 2.89, 4 at 3.17 and 4 at 3.65 Å) [distorted RbF₁₂ cuboctahedron]", "Te": "6 F (4 at 2.07 and 2 at 2.09 Å) [TeF₆ octahedron]", "F1": "1 Te at 2.09 Å and 4 Rb at 3.17 Å", "F2": "1 Te at 2.07 Å and 4 Rb (2 at 2.89 and 2 at 3.65 Å)"}, "shortest_distances_of_other_pairs_Å": {"Rb–Te": 3.93}, "lowest_mixture_of_other_formulas": [{"formula": "RbTeF5", "space_group": "Pnma", "share_of_atoms": 0.778, "formation_energy_eV_per_atom": -2.576, "structure_is_from": "the Materials Project"}, {"formula": "RbF", "space_group": "Fm-3m", "share_of_atoms": 0.222, "formation_energy_eV_per_atom": -2.87, "structure_is_from": "the Materials Project"}], "energy_above_that_mixture_meV_per_atom": 82}, "notes_on_the_results": {"notes": ["DFT reaches this structure both by itself and after a learned potential has taken the relaxation's first steps. No distortion of lower symmetry was looked for, except any that an order of spins or orbitals brings, so the crystal may be unstable against one.", "The crystal's relaxation moved far from the starting structure.", "Another structure of this formula, one from Alexandria in space group Fm-3m, lies 4 meV per atom above the crystal, which counts as a tie, and its volume is about 6% smaller.", "No moments survive from a start with parallel spins.", "The band gap is indirect, from a point near k = (0.2, 0.2, 1) to the zone-boundary point k = (0.5, 0, 0.5). The least direct gap lies at the zone-boundary point k = (0.5, 0, 0.5). Here k is in the reciprocal axes of the conventional cell."]}, "run_times": {"relaxation_and_ground_state": ["The learned potential PET-MAD, first guess at the structure, which DFT may not use (9 atoms): 14 s on 4 vCPUs (AMD EPYC).", "r²SCAN single point, 4 runs (9 atoms): from 6 s (4×4×4 k-mesh, spin-polarised) to 13 s (6×6×6 k-mesh) on 4 vCPUs, summing to 36 s.", "r²SCAN relaxation, 3 runs (9 atoms, 4×4×4 k-mesh): from 9 s (5 steps) to 23 s (9 steps) on 4 vCPUs (Intel Xeon), summing to 45 s.", "r²SCAN single point with band energies, 3 runs (9 atoms, 4×4×4 k-mesh): from 9 s (bands at 41 k-points) to 14 s (bands at 63 k-points) on 4 vCPUs, summing to 35 s.", "r²SCAN+SOC single point with band energies, 2 runs (9 atoms, 4×4×4 k-mesh): 6 s (with a search for the band edges over many further k-points) and 8 s (bands at 11 k-points) on 16 vCPUs (Intel Xeon).", "Together these used 12 vCPU-minutes."]}}